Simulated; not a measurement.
{"formula": "Co4PdSe8", "space_group": "F-43m", "property": "magnetic ground state among collinear orders", "method": {"name": "r²SCAN", "program": "dft", "known_error": "On metals of V to Ni other than oxides and halides in our tests, it told rightly whether a magnet has a net moment or is an antiferromagnet in 82 of 96, made strong magnets' net moments 14% too large on average, and gave moments to 13 of 22 that have no magnetic order. Its competing phases and elements may have used any of our builds. Put on one zero, their energies agreed within 0.13 meV per atom in nine of ten, but about one magnetic run in fifty ended in another state."}, "values": {"magnetic_order": "none", "kind_of_order_is_decided_in_this_method": true, "net_moment_μB_per_formula_unit": 0.0}, "structure": {"cell": {"a": 9.973}, "sites": [["Co", "16e", 0.3785, 0.3785, 0.3785], ["Pd", "4a", 0, 0, 0], ["Se", "16e", 0.1394, 0.1394, 0.1394], ["Se", "16e", 0.6132, 0.6132, 0.6132]], "relaxed_in": "r²SCAN", "starting_structure": "a calculated one from the Alexandria database"}, "ground_state": {"method": "r²SCAN", "program": "dft", "energy_above_hull_meV_per_atom": 32}, "notes_on_the_results": {"notes": ["No lower state came from starting with parallel or opposed spins."]}}